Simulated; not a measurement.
{"material": "amorphous Si₆₇Ba₃₃ oxide", "nominal_atomic_percent": {"Ba": 12.36, "O": 62.55, "Si": 25.09}, "how_its_cells_were_made": "The learned potential PET-MAD-S 1.6 cooled 6 melts of about 100 atoms (starting temperature 4000 to 4300 K) at 88 to 95 K/ps, with its pressure corrected to DFT's, to 45% of their starting temperature, and then to 300 K in a few ps. VASP, in r²SCAN+rVV10 without spin, then relaxed each glass's atoms and volume at 0 K. Springs kept the hot anions from pairing. So fast a quench leaves more disorder than a real glass has, and the composition may really crystallise or unmix.", "cell": "Number 5 of 6. One cell's values scatter about the glass's.", "atoms_in_the_cell": {"Ba": 12, "O": 62, "Si": 25}, "structure": {"method": "A learned potential's quench, last relaxed in r²SCAN+rVV10 by our DFT code.", "cubic_cell_side_angstrom": 11.571, "positions_angstrom": {"Ba": [[10.84, 6.48, 11.1], [9.57, 10.96, 5.87], [2.19, 10.53, 5.17], [8.26, 10.74, 10.5], [4.11, 4.55, 0.89], [0.48, 2.48, 4.3], [4.37, 0.94, 10.92], [3.86, 7.91, 9.15], [8.05, 2.78, 3.8], [2.27, 4.28, 8.18], [7.17, 9.69, 3.0], [9.46, 5.23, 6.55]], "O": [[8.51, 5.58, 9.61], [11.51, 11.39, 1.41], [6.35, 5.34, 8.18], [10.27, 0.61, 3.64], [5.98, 7.36, 5.79], [6.59, 7.38, 9.9], [8.9, 5.97, 2.28], [5.37, 2.83, 8.37], [1.92, 6.93, 11.35], [6.8, 3.8, 10.29], [2.58, 1.03, 3.65], [4.01, 8.29, 0.54], [1.14, 7.12, 4.59], [6.5, 6.71, 3.27], [4.56, 5.56, 4.77], [10.11, 7.08, 4.36], [2.45, 5.33, 3.17], [0.51, 10.75, 8.23], [9.87, 1.96, 1.53], [7.9, 7.33, 7.6], [1.6, 0.39, 11.02], [2.32, 4.15, 5.59], [7.41, 0.22, 4.59], [5.0, 10.71, 1.42], [9.59, 9.84, 8.53], [6.91, 6.37, 0.68], [8.64, 2.05, 10.65], [11.48, 5.64, 8.62], [0.66, 0.9, 6.3], [1.68, 9.57, 0.44], [7.66, 1.36, 7.93], [8.05, 8.97, 5.45], [8.86, 11.06, 1.53], [9.51, 4.12, 11.37], [11.43, 9.41, 4.97], [2.11, 7.81, 2.3], [3.92, 2.07, 1.45], [6.71, 4.27, 2.17], [6.24, 9.38, 7.44], [11.11, 10.29, 10.63], [1.14, 1.73, 8.8], [2.39, 2.94, 10.69], [5.08, 10.93, 5.56], [10.27, 1.07, 8.17], [2.07, 6.87, 7.75], [5.25, 1.13, 3.55], [3.93, 3.34, 3.61], [11.18, 7.37, 6.69], [10.26, 4.45, 4.03], [5.34, 0.25, 8.03], [11.34, 2.27, 10.98], [0.0, 6.14, 2.4], [5.88, 1.85, 5.99], [4.89, 10.07, 10.38], [9.06, 3.46, 8.6], [9.36, 2.54, 6.18], [0.19, 8.26, 9.09], [6.56, 8.92, 0.46], [8.84, 8.08, 11.21], [3.58, 9.85, 7.39], [7.25, 5.03, 5.16], [4.35, 4.84, 9.8]], "Si": [[1.43, 6.59, 3.11], [11.07, 9.74, 9.05], [7.26, 5.74, 2.15], [11.34, 7.85, 5.15], [7.1, 8.31, 6.51], [3.31, 4.58, 4.43], [8.44, 3.87, 10.08], [5.03, 9.58, 0.33], [5.01, 10.44, 7.15], [6.11, 6.07, 4.78], [6.09, 1.61, 7.57], [7.37, 6.43, 8.83], [10.18, 5.85, 3.28], [10.08, 0.35, 2.08], [5.67, 4.24, 9.19], [5.92, 0.61, 4.9], [2.39, 8.12, 0.72], [0.51, 7.01, 8.03], [0.68, 10.79, 0.12], [9.87, 2.52, 0.02], [0.28, 0.74, 7.83], [7.33, 7.65, 11.37], [3.83, 1.8, 3.02], [9.11, 2.12, 7.69], [1.24, 1.9, 10.45]]}}, "density": {"method": "The volume that VASP's r²SCAN+rVV10 gave after the learned potential's quench.", "known_error": "It was 4% from the measured density (root mean square) in 45 oxide glasses and dense films.", "g_per_cm3": 3.58}, "thermal_conductivity": {"method": "Calculated by the harmonic theory of Allen and Feldman, in r²SCAN+rVV10 without spin, by our plane-wave PAW DFT code. That relaxed the cell's atoms again at its volume, to 0.003 eV/Å, and found its force constants by perturbation theory, at 500 eV and Γ. They were interpolated to 4×4×4 wavevectors, with the long-ranged forces of the Born charges. A mode's diffusivity sums its couplings to the others by the heat flux, and we gave that sum's delta function a Gaussian's standard deviation of 1.3 meV, which is four spacings of the lower half of the modes. The modes have Bose–Einstein statistics, and the structure is frozen at every temperature. Anharmonicity, the long free paths of sound waves, any electrons' heat and a film's interfaces are left out.", "known_error": "It usually reads low, and it failed its check on films. For about 55 bulk oxide glasses at room temperature, it gave a median 0.8 of the measured value, and 0.65 to 1.1 for eight in ten. About a quarter of those were measured as diffusivities, which we multiplied by our own heat capacities. For 19 oxide and nitride films the median was 0.8 too, but that range was 0.5 to 1.6, and it predicted the changes between one laboratory's films no better than assuming none. In–Zn and In–Ga–Zn oxides read 0.45 to 0.75, and no oxide of Hf or Zr could be checked. Other temperatures are nearly unchecked, and the cold values can be much lower still, as Si₃N₄'s was at 100 K.", "at_300_k_w_per_m_k": 0.549, "along_x_y_and_z_at_300_k_w_per_m_k": [0.552, 0.594, 0.502], "by_temperature_w_per_m_k": {"100 K": 0.312, "150 K": 0.4, "200 K": 0.464, "250 K": 0.512, "300 K": 0.549, "400 K": 0.603, "500 K": 0.638, "600 K": 0.661}}, "dielectric_response": {"method": "Perturbation theory in r²SCAN+rVV10 by our DFT code, on a shifted 2×2×2 mesh, with the ions' part from the harmonic modes at Γ. One soft mode can dominate that part in a cell.", "known_error": "These weren't themselves checked against measurements. In 356 oxide cells both constants were a median 2% above those of a method in VASP, whose static constant erred by about 25% against measured oxides. That one was 1.6 to 1.8 times too high for five of nine films with much La or Zr, and only 0.4 to 0.6 of the four highest measured constants, those of Nb₂O₅, SrTa₂O₆, LaLuO₃ and a bismuth borate.", "electronic_dielectric_constant": 2.59, "static_dielectric_constant": 7.77, "mean_born_charges_e": {"Ba": 2.6, "O": -1.76, "Si": 3.11}}, "run_times": ["r²SCAN+rVV10 relaxation, perturbation theory with a field and Allen–Feldman sums in our DFT code (99 atoms): 585 s on 16 vCPUs (AMD EPYC)."]}